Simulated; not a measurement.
{"formula": "Ba2IrAuC", "space_group": "P4/mmm", "property": "band gap", "method": {"name": "HSE06, without phonons or spin–orbit coupling", "program": "dft", "known_error": "In our tests HSE06 closed several narrow gaps, of up to 0.3 eV, and an optical one of 0.75 eV. A zero can also be false where the real crystal has a lower symmetry."}, "values": {"band_gap_eV": 0.0, "band_gap_with_spin_orbit_eV": null}, "structure": {"cell": {"a": 5.837, "c": 3.856}, "sites": [["Ba", "2e", 0, 0.5, 0.5], ["Ir", "1a", 0, 0, 0], ["Au", "1c", 0.5, 0.5, 0], ["C", "1b", 0, 0, 0.5]], "relaxed_in": "r²SCAN", "starting_structure": "a calculated one from the Alexandria database"}, "ground_state": {"method": "r²SCAN", "program": "dft", "energy_above_hull_meV_per_atom": 42, "band_gap_eV": 0.0, "band_gap_with_spin_orbit_eV": 0.0, "magnetic_order": "none"}, "notes_on_the_results": {"notes": ["HSE06 with spin–orbit coupling wasn't run, since so plain a metal would have no gap with it either."]}, "run_times": {"this_property": ["HSE06 single point with band energies (5 atoms, 175 k-points, bands at 8 k-points): 15 s on 16 vCPUs (AMD EPYC)."]}}